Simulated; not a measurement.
{"material": "Li(110) on MoC(10−10) (tungsten carbide structure)", "family": "metal films on conducting carbides and nitrides", "design": {"metal": "Li(110)", "substrate": "MoC(10-10)"}, "interface": "Li(110) on MoC(10−10) (tungsten carbide structure)", "metal_structure": "bcc", "model": "A clean film on a clean face, at 0 K. It is strained to a common cell with at least six of its atoms to a layer, and never to a smaller one or a multiple of that, even where the two lattices match, so it usually meets the face at many different sites. The work of adhesion is the work to part them, or twice the metal's surface energy if that is less. The contact angle follows from it by the Young–Dupré equation.", "method": "r²SCAN+rVV10 with PAW at 450 eV, in the DFT code. The learned potential PET-MAD searched for the face's reconstruction and the film's placing, and DFT relaxed the lowest that it found, with the ceramic's lower half held and the film's outer layers rigid. There is no dipole correction. Each material's crystal and surface energy, and an insulator's band edges, were calculated once beforehand, and aren't among this design's timed runs.", "check_against_measurements": {"summary": "The work of adhesion was compared with published wetting, mostly read at second hand (Samsonov 1980, Xiao 1996, Nicholas 1998, Frage 2002, and others). Nearly all is of liquid drops, whose works were divided by 0.78, the median ratio of the liquids' measured tensions to the calculated surface energies. Only six pairs on these crystals were scored, too few for a verdict. Changes between Ag, Cu, Co and Ni on TiN were 0.89 J/m² off, against 1.68 for predicting none. The one change of substrate was 2.7 J/m² off, against a single doubtful angle for Co on ZrN, so the least change is supported only for a change of metal. On TiN and TiC, Ag, Cu, Co and Sn came out 0.5 to 1.2 J/m² too high. Pairs that reacted in the laboratory or were disputed were left out, though some are allowed here, such as Co on TiC. The angle was not scored, and the height is unchecked. Those six are all on the rock salt structure. Two that were found later, Cu on Mo₂C and Ag on Ti₂SnC, were missed by 0.1 and 0.2 J/m². The second was calculated to wet fully, so its value is just twice silver's surface energy. The other structures are unchecked, as are films of Sb, Bi and compounds.", "properties": {"work of adhesion": {"bar": "missed, with an error in a change of 1.30 J/m² where at most 0.45 was allowed, on 4 independent changes where 8 were needed", "least_change_taken_as_resolved": "1.5 J/m²"}}}, "work_of_adhesion_J_per_m2": 1.1, "work_to_part_J_per_m2": 2.7, "work_to_part_before_sides_relax_J_per_m2": 3.05, "work_to_part_by_PET_MAD_J_per_m2": 2.7, "given_back_as_sides_relax_J_per_m2": {"film": 0.12, "ceramic": 0.23}, "contact_angle_degrees": 0, "metal_surface_energy_J_per_m2": 0.55, "ceramic_surface_energy_mean_of_both_faces_J_per_m2": 3.73, "first_layer_above_highest_ceramic_atom_angstrom": 1.63, "first_layer_to_nearest_ceramic_atom": {"Li–Mo": {"least_angstrom": 2.62, "mean_angstrom": 2.79, "film_atoms": 9, "film_atoms_near_the_least": 8, "near_means_within_angstrom": 0.35}, "Li–C": {"least_angstrom": 2.05, "mean_angstrom": 2.15, "film_atoms": 9, "film_atoms_near_the_least": 9, "near_means_within_angstrom": 0.35}}, "in_the_top_angstrom_of_a_cell_of_the_bare_face": "1 C and 1 Mo", "area_angstrom2": 73.6, "film_principal_strains": [-0.0076, -0.0341], "angle_as_laid_between_film_shortest_in_plane_bond_and_face_shortest_repeat_degrees": 19.0, "k_mesh": [3, 3, 1], "crystals": ["MoC is indexed in P-6m2, with a = 2.906 Å, c = 2.815 Å, as DFT relaxed it. It started from the Materials Project's entry mp-2305, which PET-MAD relaxed first."], "structure_relaxed_by_PET_MAD": {"cell_angstrom": [[-8.718, 0.0, 0.0], [2.906, -8.445, 0.0], [0.0, 0.0, 28.611]], "elements": ["Mo", "Mo", "Mo", "Mo", "Mo", "Mo", "Mo", "Mo", "Mo", "C", "C", "C", "C", "C", "C", "C", "C", "C", "Mo", "Mo", "Mo", "Mo", "Mo", "Mo", "Mo", "Mo", "Mo", "C", "C", "C", "C", "C", "C", "C", "C", "C", "Mo", "Mo", "Mo", "Mo", "Mo", "Mo", "Mo", "Mo", "Mo", "C", "C", "C", "C", "C", "C", "C", "C", "C", "Mo", "Mo", "Mo", "Mo", "Mo", "Mo", "Mo", "Mo", "Mo", "C", "C", "C", "C", "C", "C", "C", "C", "C", "Li", "Li", "Li", "Li", "Li", "Li", "Li", "Li", "Li", "Li", "Li", "Li", "Li", "Li", "Li", "Li", "Li", "Li", "Li", "Li", "Li", "Li", "Li", "Li", "Li", "Li", "Li", "Li", "Li", "Li", "Li", "Li", "Li", "Li", "Li", "Li"], "positions_angstrom": [[-1.448, -4.221, 5.885], [-4.354, -4.221, 5.885], [-7.26, -4.221, 5.885], [-1.448, -1.406, 5.885], [-4.354, -1.406, 5.885], [-7.26, -1.406, 5.885], [1.458, -7.036, 5.885], [-1.448, -7.036, 5.885], [-4.354, -7.036, 5.885], [-2.902, -2.814, 5.5], [-5.808, -2.814, 5.5], [0.004, -2.814, 5.5], [0.004, -8.444, 5.5], [-2.902, -8.444, 5.5], [-5.808, -8.444, 5.5], [0.004, -5.629, 5.5], [-2.902, -5.629, 5.5], [-5.808, -5.629, 5.5], [0.0, -5.63, 8.004], [-2.906, -5.63, 8.004], [-5.812, -5.63, 8.004], [0.0, -2.815, 8.004], [-2.906, -2.815, 8.004], [-5.812, -2.815, 8.004], [0.0, -0.0, 8.004], [-2.906, -0.0, 8.004], [-5.812, -0.0, 8.004], [-1.453, -4.222, 8.832], [-4.359, -4.222, 8.832], [1.453, -4.222, 8.832], [-1.453, -1.408, 8.832], [-4.359, -1.408, 8.832], [-7.265, -1.408, 8.832], [1.453, -7.037, 8.832], [-1.453, -7.037, 8.832], [-4.359, -7.037, 8.832], [-1.448, -5.63, 10.505], [-4.362, -5.631, 10.502], [1.45, -5.629, 10.512], [-1.453, -2.816, 10.497], [-4.364, -2.817, 10.506], [-7.26, -2.819, 10.506], [-1.459, 0.001, 10.498], [-4.359, -0.001, 10.505], [-7.26, 0.0, 10.497], [-2.907, -4.227, 11.334], [-5.817, -4.23, 11.369], [0.004, -4.236, 11.359], [-2.918, -1.407, 11.34], [-5.806, -1.416, 11.357], [0.002, -1.415, 11.312], [-0.003, -7.039, 11.364], [-2.892, -7.045, 11.326], [-5.825, -7.035, 11.323], [-0.016, -5.63, 13.08], [-2.916, -5.631, 13.016], [-5.815, -5.647, 13.062], [0.005, -2.811, 13.018], [-2.898, -2.826, 13.017], [-5.807, -2.829, 13.075], [2.913, -8.455, 13.002], [0.003, -8.454, 13.055], [-2.907, -8.448, 13.057], [-1.455, -4.201, 13.818], [-4.342, -4.234, 13.821], [-7.271, -4.245, 13.925], [-1.454, -1.449, 13.687], [-4.367, -1.427, 13.896], [-7.289, -1.402, 13.736], [1.469, -7.107, 13.81], [-1.472, -7.014, 13.822], [-4.356, -7.036, 13.607], [-4.579, -7.314, 15.577], [-7.073, -8.808, 15.424], [-5.686, -4.33, 15.452], [-7.557, -6.028, 15.508], [-10.041, -8.32, 15.451], [-3.336, -10.004, 15.495], [-8.757, -3.593, 15.48], [-10.61, -5.562, 15.441], [-12.28, -2.757, 15.507], [-2.933, -7.812, 18.178], [-5.227, -9.648, 18.078], [-3.976, -5.017, 18.067], [-6.224, -6.878, 18.192], [-8.479, -8.804, 18.204], [-4.921, -2.187, 18.215], [-7.159, -4.039, 18.143], [-9.348, -5.975, 18.17], [-10.392, -3.179, 18.164], [-4.563, -7.376, 20.654], [-6.823, -9.252, 20.654], [-5.532, -4.561, 20.654], [-7.792, -6.437, 20.654], [-10.052, -8.314, 20.654], [-3.594, -10.191, 20.654], [-8.76, -3.623, 20.654], [-11.021, -5.499, 20.654], [-11.989, -2.684, 20.654], [-2.948, -7.845, 23.11], [-5.209, -9.722, 23.11], [-3.917, -5.03, 23.11], [-6.177, -6.907, 23.11], [-8.437, -8.783, 23.11], [-4.886, -2.215, 23.11], [-7.146, -4.092, 23.11], [-9.406, -5.968, 23.11], [-10.375, -3.153, 23.11]]}, "structure_relaxed_by_DFT": {"cell_angstrom": [[-8.718, 0.0, 0.0], [2.906, -8.445, 0.0], [0.0, 0.0, 28.611]], "elements": ["Mo", "Mo", "Mo", "Mo", "Mo", "Mo", "Mo", "Mo", "Mo", "C", "C", "C", "C", "C", "C", "C", "C", "C", "Mo", "Mo", "Mo", "Mo", "Mo", "Mo", "Mo", "Mo", "Mo", "C", "C", "C", "C", "C", "C", "C", "C", "C", "Mo", "Mo", "Mo", "Mo", "Mo", "Mo", "Mo", "Mo", "Mo", "C", "C", "C", "C", "C", "C", "C", "C", "C", "Mo", "Mo", "Mo", "Mo", "Mo", "Mo", "Mo", "Mo", "Mo", "C", "C", "C", "C", "C", "C", "C", "C", "C", "Li", "Li", "Li", "Li", "Li", "Li", "Li", "Li", "Li", "Li", "Li", "Li", "Li", "Li", "Li", "Li", "Li", "Li", "Li", "Li", "Li", "Li", "Li", "Li", "Li", "Li", "Li", "Li", "Li", "Li", "Li", "Li", "Li", "Li", "Li", "Li"], "positions_angstrom": [[-1.448, -4.221, 5.885], [-4.354, -4.221, 5.885], [-7.26, -4.221, 5.885], [-1.448, -1.406, 5.885], [-4.354, -1.406, 5.885], [-7.26, -1.406, 5.885], [1.458, -7.036, 5.885], [-1.448, -7.036, 5.885], [-4.354, -7.036, 5.885], [-2.902, -2.814, 5.5], [-5.808, -2.814, 5.5], [0.004, -2.814, 5.5], [0.004, -8.444, 5.5], [-2.902, -8.444, 5.5], [-5.808, -8.444, 5.5], [0.004, -5.629, 5.5], [-2.902, -5.629, 5.5], [-5.808, -5.629, 5.5], [0.0, -5.63, 8.004], [-2.906, -5.63, 8.004], [-5.812, -5.63, 8.004], [0.0, -2.815, 8.004], [-2.906, -2.815, 8.004], [-5.812, -2.815, 8.004], [0.0, -0.0, 8.004], [-2.906, -0.0, 8.004], [-5.812, -0.0, 8.004], [-1.453, -4.222, 8.832], [-4.359, -4.222, 8.832], [1.453, -4.222, 8.832], [-1.453, -1.408, 8.832], [-4.359, -1.408, 8.832], [-7.265, -1.408, 8.832], [1.453, -7.037, 8.832], [-1.453, -7.037, 8.832], [-4.359, -7.037, 8.832], [-1.448, -5.631, 10.525], [-4.36, -5.628, 10.522], [1.453, -5.629, 10.528], [-1.454, -2.817, 10.518], [-4.362, -2.817, 10.527], [-7.26, -2.818, 10.524], [-1.458, 0.001, 10.518], [-4.358, -0.002, 10.524], [-7.261, -0.002, 10.516], [-2.905, -4.222, 11.352], [-5.814, -4.224, 11.379], [0.004, -4.228, 11.367], [-2.91, -1.405, 11.354], [-5.807, -1.409, 11.365], [0.002, -1.411, 11.332], [0.0, -7.039, 11.366], [-2.9, -7.038, 11.346], [-5.817, -7.037, 11.342], [-0.013, -5.625, 13.065], [-2.923, -5.626, 13.017], [-5.825, -5.648, 13.052], [0.013, -2.803, 13.011], [-2.89, -2.824, 13.017], [-5.8, -2.817, 13.066], [2.919, -8.452, 13.004], [0.008, -8.454, 13.052], [-2.901, -8.437, 13.045], [-1.441, -4.217, 13.783], [-4.345, -4.205, 13.798], [-7.263, -4.253, 13.895], [-1.451, -1.445, 13.666], [-4.372, -1.399, 13.84], [-7.283, -1.403, 13.684], [1.473, -7.102, 13.765], [-1.461, -7.003, 13.777], [-4.354, -7.026, 13.603], [-4.575, -7.15, 15.634], [-7.031, -8.874, 15.483], [-5.7, -4.32, 15.494], [-7.619, -6.094, 15.539], [-10.053, -8.301, 15.479], [-3.501, -9.994, 15.575], [-8.763, -3.596, 15.514], [-10.608, -5.541, 15.475], [-12.327, -2.692, 15.536], [-2.943, -7.807, 18.172], [-5.236, -9.664, 18.122], [-3.954, -4.993, 18.079], [-6.222, -6.88, 18.192], [-8.481, -8.785, 18.188], [-4.935, -2.168, 18.208], [-7.155, -4.053, 18.15], [-9.371, -5.965, 18.183], [-10.391, -3.153, 18.13], [-4.574, -7.372, 20.64], [-6.834, -9.248, 20.64], [-5.543, -4.557, 20.64], [-7.803, -6.433, 20.64], [-10.063, -8.31, 20.64], [-3.606, -10.187, 20.64], [-8.772, -3.619, 20.64], [-11.032, -5.495, 20.64], [-12.001, -2.68, 20.64], [-2.96, -7.841, 23.096], [-5.22, -9.718, 23.096], [-3.928, -5.026, 23.096], [-6.189, -6.903, 23.096], [-8.449, -8.779, 23.096], [-4.897, -2.211, 23.096], [-7.157, -4.088, 23.096], [-9.418, -5.964, 23.096], [-10.386, -3.149, 23.096]]}, "work_of_adhesion_is_capped": "The calculated work to part is larger than the metal's own work of cohesion, so the work of adhesion is the latter. The work to part is the interface's, and a margin of under about 0.1 J/m² doesn't settle which would break first.", "notes_on_the_results": {"warnings": ["The ceramic's top, from which the height is taken, is at its highest C, and 0.24 Å above the bare face's. Of the atoms in its outer 1 Å, 6 of 9 C have risen by 0.11 to 0.24 Å. The rest have kept their heights within 0.1 Å."]}, "run_times": ["search of a film's placings with PET-MAD (108 atoms): 83 s on 16 vCPUs (AMD EPYC).", "r²SCAN+rVV10 relaxation of a slab, 5 runs (36 to 108 atoms): 33 to 291 s each on 16 vCPUs (AMD EPYC, Intel Xeon)."]}